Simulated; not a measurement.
{"formula": "Cs2MnSnBr6", "space_group": "Fm-3m", "property": "magnetic ground state among collinear orders", "method": {"name": "r²SCAN+U+rVV10 (U = 1.7 eV on Mn)", "program": "dft", "known_error": "On oxides and halides with a U in our tests, it told rightly whether a magnet has a net moment or is an antiferromagnet in 158 of 184, missed measured ordered moments by 0.3 μB on average, and gave an order to 10 of 11 that really have none. Its competing phases and elements may have used any of our builds. Put on one zero, their energies agreed within 0.13 meV per atom in nine of ten, but about one magnetic run in fifty ended in another state."}, "notes": ["The moments are spins alone, and a site's is that within a sphere whose radius is about 0.4 of its atom's shortest bond.", "The values with spin–orbit coupling rest on a further run, with no atom moved and the spins started along c. All the others leave it out.", "In our tests on five chlorides and bromides, the gap in r²SCAN with a U was up to 1.5 eV too narrow."], "caution": "Some of these results are doubtful; see the notes after them.", "structure": {"cell": {"a": 11.146}, "sites": [["Cs", "8c", 0.25, 0.25, 0.25], ["Mn", "4a", 0, 0, 0], ["Sn", "4b", 0.5, 0.5, 0.5], ["Br", "24e", 0.2394, 0, 0]], "relaxed_in": "r²SCAN+U+rVV10 (U = 1.7 eV on Mn)", "starting_structure": "a calculated one from the Alexandria database"}, "values": {"magnetic_order": "antiferromagnetic", "kind_of_order_is_decided_in_this_method": true, "net_moment_μB_per_formula_unit": 0.0, "site_moments_μB": {"Mn": [4.52, -4.52]}, "with_spin_orbit": {"sizes_of_spin_moments_μB": {"Mn": 4.51}}, "without_it_on_the_same_k_points": {"sizes_of_spin_moments_μB": {"Mn": 4.51}}, "list_of_orders": [{"order": "the ground state's order (spins opposed in half of the Mn–Mn pairs at 7.88 Å)", "energy_meV_per_magnetic_atom": -16.4}, {"order": "spins opposed in 2/3 of the Mn–Mn pairs at 7.88 Å", "energy_meV_per_magnetic_atom": -1.8}, {"order": "parallel spins", "energy_meV_per_magnetic_atom": 0}]}, "ground_state": {"method": "r²SCAN+U+rVV10", "program": "dft", "energy_above_hull_meV_per_atom": 17}, "notes_on_the_results": {"notes": ["By their coarse meshes of k-points, the list's energies can be several meV off.", "Spins are opposed in half of the Mn–Mn pairs at 7.88 Å and in all at 11.15 Å. The spins form alternating (111) layers, 6.4 Å apart. With its spins parallel, the net moment is 5.00 μB per formula unit, which counts the spin outside the spheres too.", "This is the lowest state found from three collinear starts. The list's distances and energies, per Mn, are from rougher runs with fewer k-points, on the structure relaxed from parallel spins. With the full k-points, and relaxed only where that promised a gain, this state lies 6.9 meV per Mn below parallel spins. Relaxing this order promised next to no gain, so its structure is the one to which the parallel start relaxed."]}}